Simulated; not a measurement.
{"formula": "Sr2HgNpS5", "space_group": "Cmc2_1", "property": "relaxed structure and formation energy", "method": {"name": "r²SCAN+rVV10", "program": "dft", "known_error": "On compounds of Pa to Cm in our tests, with or without rVV10, it missed over 50 measured formation enthalpies by 0.07 to 0.08 eV per atom and 147 volumes by 2.2% on average."}, "notes": ["A learned potential took the relaxation's first steps, and DFT finished it. No distortion of lower symmetry was looked for, except any that an order of spins or orbitals brings, so the crystal may be unstable against one.", "The values with spin–orbit coupling rest on a further run, with no atom moved and the spins started along c. All the others leave it out. With Pa to Cm we haven't tested the coupling's effect on the formation energy against measurement, and it can differ much between functionals and between programs.", "The hull is built from a list of measured and predicted phases of these elements, in the same method. Most of those were relaxed by a learned potential and then loosely by DFT, which in a few left the potential's cell as it was.", "In our tests the cohesive energies of Th to Cm missed by up to 1 eV per atom.", "A label such as Sr1 counts that element's sites, in the structure's order.", "Our list of phases has no other structure of this formula, so none was compared.", "A partly filled 5f shell has several states in r²SCAN, and a calculation can end in one that is up to 0.1 eV per atom above the lowest, with another gap and another ranking of the magnetic orders.", "The moments on neptunium are the spins alone, without the orbital moment, which opposes the spin and is usually as large or larger. The real moments on neptunium, and their order, may be quite different, or they may vanish.", "Neptunium has no stable isotope, so this crystal is radioactive.", "r²SCAN+rVV10 can choose the wrong magnetic order, or give one to a crystal that really has none."], "caution": "Some of these results are doubtful; see the notes after them.", "values": {"formation_energy_eV_per_atom": -1.775, "energy_above_hull_meV_per_atom": 16, "cohesive_energy_eV_per_atom": 4.54, "band_gap_eV": 0.89, "gap_is_direct": false, "least_direct_gap_eV": 1.1, "density_g_per_cm3": 5.83, "volume_Å3_per_atom": 24.48, "magnetic_order": "ferromagnetic", "kind_of_order_is_decided_in_this_method": false, "net_moment_μB_per_formula_unit": 3.0, "formation_energy_with_spin_orbit_eV_per_atom": -1.775, "band_gap_with_spin_orbit_eV": 0.8, "dimensions_of_bonding": 3, "is_polar": true, "nearest_neighbours_Å": {"Hg–S": 2.42, "Np–S": 2.64, "Sr–S": 3.0}, "neighbours": {"Sr1": "8 S at 3.01 to 3.41 Å", "Sr2": "8 S at 3.00 to 3.27 Å", "Hg": "5 S (3 at 2.42 to 2.51 and 2 at 2.99 to 3.16 Å)", "Np": "6 S at 2.64 to 2.74 Å [NpS₆ octahedron, angles 83 to 96°]", "S1": "2 Hg at 2.51 Å, 1 Np at 2.71 Å and 2 Sr at 3.26 and 3.27 Å", "S2": "2 Np at 2.72 Å (96° apart) and 3 Sr (1 at 3.09 and 2 at 3.18 Å)", "S3": "2 Np at 2.74 Å, 1 Hg at 2.99 Å and 3 Sr (1 at 3.14 and 2 at 3.41 Å)", "S4": "1 Np at 2.64 Å, 4 Sr (2 at 3.09 and 2 at 3.14 Å) and 1 Hg at 3.16 Å", "S5": "1 Hg at 2.42 Å and 4 Sr (2 at 3.00 and 2 at 3.01 Å)"}, "shortest_distances_of_other_pairs_Å": {"Hg–Np": 3.69, "Sr–Hg": 3.91, "Sr–Np": 3.98}, "lowest_mixture_of_other_formulas": [{"formula": "SrHgS2", "space_group": "Pnnm", "share_of_atoms": 0.444, "formation_energy_eV_per_atom": -1.368, "structure_is_from": "OQMD"}, {"formula": "SrNp2S5", "space_group": "P2_1/c", "share_of_atoms": 0.444, "formation_energy_eV_per_atom": -2.039, "structure_is_by_analogy": true}, {"formula": "SrS", "space_group": "Fm-3m", "share_of_atoms": 0.111, "formation_energy_eV_per_atom": -2.489, "structure_is_from": "the Materials Project"}], "energy_above_that_mixture_meV_per_atom": 16}, "structure": {"cell": {"a": 4.062, "b": 17.418, "c": 12.457}, "sites": [["Sr", "4a", 0, 0.1093, 0], ["Sr", "4a", 0, 0.1263, 0.3733], ["Hg", "4a", 0, 0.4626, 0.2327], ["Np", "4a", 0, 0.2086, 0.6713], ["S", "4a", 0, 0.0578, 0.6181], ["S", "4a", 0, 0.2855, 0.0259], ["S", "4a", 0, 0.3023, 0.318], ["S", "4a", 0, 0.3598, 0.6816], ["S", "4a", 0, 0.496, 0.9178]], "relaxed_in": "r²SCAN+rVV10", "before_relaxation": {"source": "a calculated one from the Alexandria database", "space_group": "Cmc2_1", "cell": {"a": 4.086, "b": 17.579, "c": 12.596}, "sites": [["Sr", "4a", 0, 0.1077, 0], ["Sr", "4a", 0, 0.1269, 0.3697], ["Hg", "4a", 0, 0.4594, 0.2298], ["Np", "4a", 0, 0.2102, 0.6657], ["S", "4a", 0, 0.0604, 0.6132], ["S", "4a", 0, 0.2837, 0.024], ["S", "4a", 0, 0.3005, 0.3083], ["S", "4a", 0, 0.3603, 0.6782], ["S", "4a", 0, 0.4963, 0.9137]]}}, "notes_on_the_results": {"notes": ["Through its 8 S, Sr1 shares faces with 3 Sr, edges with 3 Sr, 4 Hg and 3 Np, and corners with 4 Sr and 3 Np. Through its 8 S, Sr2 shares faces with 3 Sr and 1 Np, edges with 3 Sr, 2 Hg and 2 Np, and corners with 4 Sr, 3 Hg and 2 Np. Through its 5 S, Hg shares edges with 6 Sr and 2 Np, and corners with 3 Sr, 2 Hg (Hg–S–Hg 108°) and 1 Np. Through its 6 S, Np shares a face with 1 Sr, edges with 5 Sr, 2 Hg and 2 Np, and corners with 5 Sr and 1 Hg.", "The formation energy is relative to fcc Sr (ferromagnetic in r²SCAN+rVV10, unlike the real metal; the moments lower that metal by about 8 meV per Sr atom), solid Hg, α-Np and orthorhombic S₈.", "The magnetic order is undecided, since the lowest states are too close to rank with confidence.", "The gap depends on the order: in r²SCAN+rVV10 and on the same k-points, another state, with opposed spins and no net moment, has a gap that is 0.07 eV wider.", "The band gap is indirect, from Γ to a point near k = (0.41, 0, 0). Both edges of the gap belong to the majority spin. The least direct gap within one spin lies at a point near k = (0.44, 0, 0). r²SCAN puts the filled 5f levels of neptunium too high and the empty ones too low, so the real gap may be much wider than r²SCAN's. Here k is in the reciprocal axes of the conventional cell."]}, "run_times": {"relaxation_and_ground_state": ["The learned potential PET-OMat, first guess at the structure, which DFT may not use (18 atoms): 12 s on 4 vCPUs (AMD EPYC).", "r²SCAN+rVV10 single point (18 atoms, 24 k-points, spin-polarised): 7.7 min on 4 vCPUs (Intel Xeon).", "r²SCAN+rVV10 single point, 14 runs: from 38 s (18 atoms, 81 k-points, light settings) to 8.3 min (36 atoms, 40 k-points, spin-polarised, light settings) on 16 vCPUs (Intel Xeon), summing to 60 min.", "r²SCAN+rVV10 relaxation (18 atoms, 81 k-points, spin-polarised, 8 steps): 16 min on 16 vCPUs (Intel Xeon).", "r²SCAN+rVV10 single point with band energies, 3 runs (18 atoms, spin-polarised): from 1.9 min (24 k-points, bands at 15 k-points) to 5.6 min (108 k-points, bands at 88 k-points) on 16 vCPUs (Intel Xeon), summing to 12 min.", "r²SCAN+rVV10+SOC single point with band energies (18 atoms, 24 k-points, bands at 15 k-points): 6.0 min on 16 vCPUs (Intel Xeon).", "Together these used 26 vCPU-hours."]}}